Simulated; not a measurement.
{"formula": "Cs2AgMgF6", "space_group": "P4/mmm", "property": "altermagnetism and spin splitting", "method": {"name": "r²SCAN", "program": "dft", "known_error": "Its classing of a given order agreed with a second analysis for all 137 antiferromagnets in our tests, so it is as sure as the calculated order and structure."}, "notes": ["These values belong to the calculated collinear order, which may well not be the real one, and another order would have others.", "In the calculated order, spins are opposed in all of the Ag–Ag pairs at 4.23 Å and in none at 5.98 Å. The real crystal's pattern can be another.", "The remaining notes are on the crystal's structure and ground state.", "r²SCAN can choose the wrong magnetic order, or give one to a crystal that really has none."], "caution": "The crystal's structure or ground state is in some doubt; see the notes after the results.", "values": {"is_altermagnet": false, "largest_spin_moment_within_a_sphere_μB": 0.3}, "structure": {"cell": {"a": 4.227, "c": 9.037}, "sites": [["Cs", "2g", 0, 0, 0.2607], ["Ag", "1c", 0.5, 0.5, 0], ["Mg", "1d", 0.5, 0.5, 0.5], ["F", "2e", 0, 0.5, 0.5], ["F", "2f", 0, 0.5, 0], ["F", "2h", 0.5, 0.5, 0.2795]], "relaxed_in": "r²SCAN", "starting_structure": "a calculated one, made by putting other elements into a structure from the Materials Project or the Crystallography Open Database and relaxing it with the learned potential PET-OMat"}, "ground_state": {"method": "r²SCAN", "program": "dft", "energy_above_hull_meV_per_atom": 33, "magnetic_order": "antiferromagnetic"}, "notes_on_the_results": {"notes": ["It isn't an altermagnet, since a translation takes one spin's atoms to the other's, which makes the two spins' bands the same at every k-point. None of the orders that were searched is one.", "The remaining notes are on the crystal's structure and ground state.", "Without a U, the gap in r²SCAN of a compound with moments on an open d shell can be several times too narrow."]}}